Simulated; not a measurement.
{"formula": "NaLuS2", "space_group": "R-3m", "property": "relaxed structure and ground state", "method": {"name": "BLYP", "program": "dft", "in_general": "The crystal is relaxed with density functional theory in a plane-wave PAW code, using BLYP, a GGA functional, with spin. DFT starts from a learned potential's guess (PET-MAD or PET-OMat) where that lies near the starting structure, and from the starting structure too where the guess goes far. A few collinear magnetic orders are tried wherever a moment survives, and the relaxation keeps the starting symmetry unless such an order lowers it. All this is at 0 K, for perfectly ordered crystals, without zero-point energy, spin–orbit coupling, a Hubbard U or long-range dispersion forces."}, "values": {"volume_Å3_per_atom": 23.02, "density_g_per_cm3": 4.73, "formation_energy_eV_per_atom": -1.922, "band_gap_eV": 2.48, "least_direct_gap_eV": 3.36, "magnetic_order": "none"}, "structure": {"cell": {"a": 3.964, "c": 20.291}, "sites": [["Na", "3a", 0, 0, 0], ["Lu", "3b", 0, 0, 0.5], ["S", "6c", 0, 0, 0.2405]], "relaxed_in": "BLYP", "starting_structure": "a measured one from the Crystallography Open Database", "before_relaxation": {"space_group": "R-3m", "cell": {"a": 3.891, "c": 19.85}, "sites": [["Na", "3a", 0, 0, 0], ["Lu", "3b", 0, 0, 0.5], ["S", "6c", 0, 0, 0.2415]]}}, "measured": ["Measured at 300 K: a = 3.891 Å and c = 19.850 Å (Fábry et al., Acta Crystallographica C, 2014; COD 2019541). The relaxed volume is 6.1% larger. In the measured cell, the relaxed fractional coordinates put every atom within 0.02 Å of its measured place."], "notes_on_the_results": {"notes": ["Relaxed NaLuS₂: space group R-3m, 4 atoms in the primitive cell, 23.02 Å³ per atom, 4.73 g/cm³", "Neighbours: Na has 6 S at 2.96 Å [NaS₆ octahedron, angles 84 to 96°]. Lu has 6 S at 2.74 Å [LuS₆ octahedron]. S has 3 Lu at 2.74 Å and 3 Na at 2.96 Å. The shortest Na–Na distance is 3.96 Å and Lu–Lu 3.96 Å.", "Formation energy: −1.922 eV per atom, from bcc Na (space group Im-3m), hcp Lu (space group P6_3/mmc) and orthorhombic S₈ (space group Fddd).", "Magnetism: no moments survive from a start with parallel spins.", "Band gap (BLYP): 2.48 eV, indirect, from Γ to the zone-boundary point k = (0, 0.5, 1). The least direct gap is 3.36 eV, at the zone-boundary point k = (0, 0.5, 1). Here k is in the reciprocal axes of the conventional cell."]}, "run_times": {"this_calculation": ["BLYP single point, 2 runs (4 atoms): 3 s (108 k-points, spin-polarised) and 3 s (500 k-points) on 4 vCPUs (AMD EPYC).", "BLYP relaxation (4 atoms, 108 k-points, 6 steps): 4 s on 4 vCPUs (AMD EPYC).", "BLYP single point with band energies, 2 runs (4 atoms, 108 k-points): 3 s (bands at 80 k-points) and 3 s (bands at 38 k-points) on 4 vCPUs (AMD EPYC).", "Together these used 64 vCPU-seconds."]}}